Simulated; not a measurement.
{"formula": "BaCa2In6O12", "space_group": "P-6", "property": "shifts of the vibrations at Γ with pressure", "method": {"name": "harmonic modes at Γ, from force constants by perturbation theory in r²SCAN, in cells with 2% less and more volume, with the shape and atoms relaxed", "program": "The DFT code, with our own scripts for the modes and their slopes", "known_error": "In our tests on 14 insulators without moments, half of 62 measured slopes, all under 10 cm⁻¹ per GPa, were met within 0.4, and nine in ten within 1.1."}, "notes": ["A Grüneisen parameter is −d ln ν/d ln V, and a slope is that times the frequency over the bulk modulus, both at zero pressure and 0 K.", "Under 50 cm⁻¹ neither a Grüneisen parameter nor a slope counts as a value, since a small error in the forces can change them much.", "In our tests, two codes' Grüneisen parameters differed by up to 0.15 for lines above 170 cm⁻¹, and mostly by up to 0.4 for those from 90 to 150, and none under 90 was compared. For a line near 90 cm⁻¹ that pressure softens fast, they were −5.9 and −4.4.", "Polar modes are taken at their transverse frequencies.", "The remaining notes are on the crystal's structure and ground state.", "The gap in r²SCAN is typically 20 to 30% too narrow, by our tests."], "values": {"highest_mode_slope_cm-1_per_GPa": 6.0, "highest_mode_gruneisen_parameter": 1.48, "least_gruneisen_parameter_of_modes_from_50_cm-1": 0.3, "modes": [{"frequency_cm-1": 47, "symmetry": "A″", "allowed_in": "infrared", "gruneisen_parameter": null, "slope_cm-1_per_GPa": null, "kinetic_energy_and_motion": "Ba 87%"}, {"frequency_cm-1": 81, "symmetry": "E′", "allowed_in": "Raman and infrared", "gruneisen_parameter": 0.8, "slope_cm-1_per_GPa": 0.4, "kinetic_energy_and_motion": "In 44%, Ba 35%"}, {"frequency_cm-1": 91, "symmetry": "E″", "allowed_in": "Raman", "gruneisen_parameter": 1.1, "slope_cm-1_per_GPa": 0.7, "kinetic_energy_and_motion": "In 90%"}, {"frequency_cm-1": 99, "symmetry": "E″", "allowed_in": "Raman", "gruneisen_parameter": 1.1, "slope_cm-1_per_GPa": 0.7, "kinetic_energy_and_motion": "In 90%"}, {"frequency_cm-1": 105, "symmetry": "A′", "allowed_in": "Raman", "gruneisen_parameter": 0.3, "slope_cm-1_per_GPa": 0.2, "kinetic_energy_and_motion": "In 89%"}, {"frequency_cm-1": 109, "symmetry": "A′", "allowed_in": "Raman", "gruneisen_parameter": 0.3, "slope_cm-1_per_GPa": 0.2, "kinetic_energy_and_motion": "In 93%"}, {"frequency_cm-1": 116, "symmetry": "A″", "allowed_in": "infrared", "gruneisen_parameter": 1.1, "slope_cm-1_per_GPa": 0.9, "kinetic_energy_and_motion": "In 91%"}, {"frequency_cm-1": 126, "symmetry": "E′", "allowed_in": "Raman and infrared", "gruneisen_parameter": 1.3, "slope_cm-1_per_GPa": 1.1, "kinetic_energy_and_motion": "In 65%, Ca 19%"}, {"frequency_cm-1": 135, "symmetry": "E′", "allowed_in": "Raman and infrared", "gruneisen_parameter": 2.6, "slope_cm-1_per_GPa": 2.3, "kinetic_energy_and_motion": "Ba 38%, In 28%, O 25%"}, {"frequency_cm-1": 146, "symmetry": "A″", "allowed_in": "infrared", "gruneisen_parameter": 2.9, "slope_cm-1_per_GPa": 2.8, "kinetic_energy_and_motion": "Ca 78%"}, {"frequency_cm-1": 150, "symmetry": "A″", "allowed_in": "infrared", "gruneisen_parameter": 2.8, "slope_cm-1_per_GPa": 2.8, "kinetic_energy_and_motion": "Ca 91%"}, {"frequency_cm-1": 186, "symmetry": "E′", "allowed_in": "Raman and infrared", "gruneisen_parameter": 1.56, "slope_cm-1_per_GPa": 1.9, "kinetic_energy_and_motion": "O 47%, In 36%"}, {"frequency_cm-1": 191, "symmetry": "A′", "allowed_in": "Raman", "gruneisen_parameter": 1.29, "slope_cm-1_per_GPa": 1.6, "kinetic_energy_and_motion": "In 90%"}, {"frequency_cm-1": 203, "symmetry": "A′", "allowed_in": "Raman", "gruneisen_parameter": 1.51, "slope_cm-1_per_GPa": 2.1, "kinetic_energy_and_motion": "In 66%, O 34%"}, {"frequency_cm-1": 220, "symmetry": "E′", "allowed_in": "Raman and infrared", "gruneisen_parameter": 1.39, "slope_cm-1_per_GPa": 2.0, "kinetic_energy_and_motion": "In 57%, Ca 26%, O 17%"}, {"frequency_cm-1": 228, "symmetry": "A′", "allowed_in": "Raman", "gruneisen_parameter": 1.38, "slope_cm-1_per_GPa": 2.1, "kinetic_energy_and_motion": "O 81%, In 19%"}, {"frequency_cm-1": 251, "symmetry": "E′", "allowed_in": "Raman and infrared", "gruneisen_parameter": 1.6, "slope_cm-1_per_GPa": 2.7, "kinetic_energy_and_motion": "Ca 55%, In 28%, O 16%"}, {"frequency_cm-1": 277, "symmetry": "E′", "allowed_in": "Raman and infrared", "gruneisen_parameter": 1.23, "slope_cm-1_per_GPa": 2.3, "kinetic_energy_and_motion": "O 44%, In 30%, Ca 25%"}, {"frequency_cm-1": 282, "symmetry": "E′", "allowed_in": "Raman and infrared", "gruneisen_parameter": 1.11, "slope_cm-1_per_GPa": 2.1, "kinetic_energy_and_motion": "O 53%, In 25%, Ca 21%"}, {"frequency_cm-1": 284, "symmetry": "E″", "allowed_in": "Raman", "gruneisen_parameter": 2.56, "slope_cm-1_per_GPa": 4.9, "kinetic_energy_and_motion": "O 97%; stretches In–O"}, {"frequency_cm-1": 302, "symmetry": "A″", "allowed_in": "infrared", "gruneisen_parameter": 2.84, "slope_cm-1_per_GPa": 5.8, "kinetic_energy_and_motion": "O 82%; stretches In–O"}, {"frequency_cm-1": 340, "symmetry": "A″", "allowed_in": "infrared", "gruneisen_parameter": 1.93, "slope_cm-1_per_GPa": 4.4, "kinetic_energy_and_motion": "O 94%; stretches In–O"}, {"frequency_cm-1": 340, "symmetry": "E″", "allowed_in": "Raman", "gruneisen_parameter": 1.81, "slope_cm-1_per_GPa": 4.1, "kinetic_energy_and_motion": "O 97%; stretches In–O"}, {"frequency_cm-1": 351, "symmetry": "E′", "allowed_in": "Raman and infrared", "gruneisen_parameter": 1.76, "slope_cm-1_per_GPa": 4.1, "kinetic_energy_and_motion": "O 88%; stretches In–O"}, {"frequency_cm-1": 360, "symmetry": "A′", "allowed_in": "Raman", "gruneisen_parameter": 1.5, "slope_cm-1_per_GPa": 3.6, "kinetic_energy_and_motion": "O 98%; stretches In–O"}, {"frequency_cm-1": 364, "symmetry": "A″", "allowed_in": "infrared", "gruneisen_parameter": 1.83, "slope_cm-1_per_GPa": 4.5, "kinetic_energy_and_motion": "O 90%; stretches In–O"}, {"frequency_cm-1": 374, "symmetry": "E″", "allowed_in": "Raman", "gruneisen_parameter": 1.71, "slope_cm-1_per_GPa": 4.3, "kinetic_energy_and_motion": "O 94%; stretches In–O"}, {"frequency_cm-1": 382, "symmetry": "A′", "allowed_in": "Raman", "gruneisen_parameter": 1.55, "slope_cm-1_per_GPa": 4.0, "kinetic_energy_and_motion": "O 87%"}, {"frequency_cm-1": 383, "symmetry": "E′", "allowed_in": "Raman and infrared", "gruneisen_parameter": 1.64, "slope_cm-1_per_GPa": 4.2, "kinetic_energy_and_motion": "O 91%; stretches In–O"}, {"frequency_cm-1": 396, "symmetry": "A′", "allowed_in": "Raman", "gruneisen_parameter": 1.68, "slope_cm-1_per_GPa": 4.4, "kinetic_energy_and_motion": "O 92%; stretches In–O"}, {"frequency_cm-1": 432, "symmetry": "E″", "allowed_in": "Raman", "gruneisen_parameter": 1.76, "slope_cm-1_per_GPa": 5.1, "kinetic_energy_and_motion": "O 92%; stretches In–O"}, {"frequency_cm-1": 439, "symmetry": "A″", "allowed_in": "infrared", "gruneisen_parameter": 1.72, "slope_cm-1_per_GPa": 5.0, "kinetic_energy_and_motion": "O 93%; stretches In–O"}, {"frequency_cm-1": 446, "symmetry": "E′", "allowed_in": "Raman and infrared", "gruneisen_parameter": 1.57, "slope_cm-1_per_GPa": 4.7, "kinetic_energy_and_motion": "O 95%; stretches In–O"}, {"frequency_cm-1": 465, "symmetry": "A′", "allowed_in": "Raman", "gruneisen_parameter": 1.57, "slope_cm-1_per_GPa": 4.9, "kinetic_energy_and_motion": "O 91%; stretches In–O"}, {"frequency_cm-1": 492, "symmetry": "E′", "allowed_in": "Raman and infrared", "gruneisen_parameter": 1.15, "slope_cm-1_per_GPa": 3.8, "kinetic_energy_and_motion": "O 97%; stretches In–O"}, {"frequency_cm-1": 518, "symmetry": "A′", "allowed_in": "Raman", "gruneisen_parameter": 1.1, "slope_cm-1_per_GPa": 3.8, "kinetic_energy_and_motion": "O 92%; stretches In–O"}, {"frequency_cm-1": 531, "symmetry": "A′", "allowed_in": "Raman", "gruneisen_parameter": 1.17, "slope_cm-1_per_GPa": 4.2, "kinetic_energy_and_motion": "O 98%; stretches In–O"}, {"frequency_cm-1": 550, "symmetry": "E′", "allowed_in": "Raman and infrared", "gruneisen_parameter": 1.26, "slope_cm-1_per_GPa": 4.7, "kinetic_energy_and_motion": "O 94%; stretches In–O"}, {"frequency_cm-1": 595, "symmetry": "A′", "allowed_in": "Raman", "gruneisen_parameter": 1.53, "slope_cm-1_per_GPa": 6.1, "kinetic_energy_and_motion": "O 99%; stretches In–O"}, {"frequency_cm-1": 612, "symmetry": "E′", "allowed_in": "Raman and infrared", "gruneisen_parameter": 1.48, "slope_cm-1_per_GPa": 6.0, "kinetic_energy_and_motion": "O 94%; stretches In–O"}], "bulk_modulus_GPa": 149, "percent_change_of_axes_for_1_percent_of_volume": {"a": 0.36, "c": 0.28}}, "structure": {"cell": {"a": 9.907, "c": 3.249}, "sites": [["Ba", "1a", 0, 0, 0], ["Ca", "1c", "1/3", "2/3", 0], ["Ca", "1f", "2/3", "1/3", 0.5], ["In", "3j", 0.005, 0.3531, 0], ["In", "3k", 0.3525, 0.3482, 0.5], ["O", "3j", 0.1126, 0.8019, 0], ["O", "3j", 0.5316, 0.3975, 0], ["O", "3k", 0.1304, 0.5285, 0.5], ["O", "3k", 0.2859, 0.1017, 0.5]], "relaxed_in": "r²SCAN", "starting_structure": "a calculated one from the Materials Project"}, "ground_state": {"method": "r²SCAN", "program": "dft", "energy_above_hull_meV_per_atom": 0, "magnetic_order": "none"}, "notes_on_the_results": {"notes": ["A separate calculation of its harmonic spectrum, by frozen waves, found no imaginary mode at its own wavevectors.", "The remaining notes are on the crystal's structure and ground state.", "The crystal's relaxation began in space group P3 with 21 atoms in the primitive cell, and ended within 0.03 Å of the higher symmetry of space group P-6."]}, "run_times": {"this_property": ["r²SCAN relaxation in a fixed cell, 5 runs (21 atoms, 192 k-points): from 9 s (1 step) to 27 s (4 steps) on 16 vCPUs (AMD EPYC), summing to 1.7 min.", "r²SCAN DFPT Γ-point phonons with their ground state, 3 runs (21 atoms, 81 k-points): 95 s to 2.1 min each on 16 vCPUs (Intel Xeon), summing to 5.5 min.", "Together these used 1.9 vCPU-hours."]}}